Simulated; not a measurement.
{"formula": "TiNb(PO4)3", "space_group": "R3c", "property": "elastic stiffness", "method": {"name": "r²SCAN, from the stresses under strains of about 1% with the atoms relaxed, at 0 K", "program": "dft", "known_error": "In our tests of r²SCAN on semiconductors and insulators without moments, the bulk modulus was typically 6% from the measured one (167 crystals), and the shear modulus 4%, mostly too high (57)."}, "notes": ["The constants are the independent ones, in Voigt's notation, with x along a and y in the plane of a and b.", "The first three moduli are a polycrystal's, as Hill's means of Reuss's and Voigt's bounds, and they give the sound speeds and the Debye temperature. The hydrostatic bulk modulus is a single crystal's, in the limit of zero pressure. The minimum conductivity is Cahill's estimate of what vibrations alone would carry in the same solid fully disordered, at high temperature, and isn't the crystal's.", "An elastically stable crystal can still have unstable vibrations.", "The remaining notes are on the crystal's structure and ground state.", "In a wide-gap oxide of Ti, V, Nb, Ta, Mo or W, the gap in r²SCAN is typically 0 to 15% below the measured edge of absorption, by our tests."], "caution": "Some of these results are doubtful; see the notes after them.", "values": {"bulk_modulus_GPa": 97.6, "shear_modulus_GPa": 45.3, "young_modulus_GPa": 118, "poisson_ratio": 0.3, "elastically_stable": true, "elastic_constants_GPa": {"C11": 235, "C12": 113, "C13": 80.0, "C33": 74.4, "C44": 53.6, "C14": -11.0}, "density_g_per_cm3": 2.99, "hydrostatic_bulk_modulus_GPa": 74.0, "bulk_modulus_bounds_GPa": [74.0, 121], "shear_modulus_bounds_GPa": [38.9, 51.7], "universal_anisotropy_index": 2.3, "bulk_over_shear_modulus": 2.15, "young_moduli_along_x_y_z_GPa": [141, 141, 37.6], "linear_compressibilities_along_x_y_z_per_TPa": [-0.43, -0.43, 14.4], "longitudinal_sound_speed_km_per_s": 7.27, "transverse_sound_speed_km_per_s": 3.89, "mean_sound_speed_km_per_s": 4.35, "debye_temperature_K": 538, "minimum_lattice_thermal_conductivity_W_per_m_K": 1.4}, "structure": {"cell": {"a": 8.625, "c": 22.028}, "sites": [["Ti", "6a", 0, 0, 0.0001], ["Nb", "6a", 0, 0, 0.2186], ["P", "18b", 0.0078, 0.2852, 0.1079], ["O", "18b", 0.0283, 0.2015, 0.7666], ["O", "18b", 0.0336, 0.1981, 0.0522], ["O", "18b", 0.1647, 0.4705, 0.8313], ["O", "18b", 0.1697, 0.4694, 0.1175]], "relaxed_in": "r²SCAN", "starting_structure": "a calculated one from the Materials Project"}, "ground_state": {"method": "r²SCAN", "program": "dft", "energy_above_hull_meV_per_atom": 0, "magnetic_order": "none"}, "notes_on_the_results": {"notes": ["The crystal is so anisotropic that its polycrystal's bulk modulus, and what follows from that, is only a rough guide."]}, "run_times": {"this_property": ["r²SCAN relaxation in a fixed cell for the elastic constants, 5 runs (34 atoms, 50 k-points): from 25 s (5 steps) to 85 s (10 steps) on 16 vCPUs (AMD EPYC), summing to 5.1 min."]}}